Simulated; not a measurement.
{"formula": "MnIn2Br6Cl2", "space_group": "C2/m", "property": "magnetic ground state among collinear orders", "method": {"name": "r²SCAN+U+rVV10 (U = 1.7 eV on Mn)", "program": "dft", "known_error": "On oxides and halides with a U in our tests, it told rightly whether a magnet has a net moment or is an antiferromagnet in 158 of 184, missed measured ordered moments by 0.3 μB on average, and gave an order to 10 of 11 that really have none. Its competing phases and elements may have used any of our builds. Put on one zero, their energies agreed within 0.13 meV per atom in nine of ten, but about one magnetic run in fifty ended in another state."}, "notes": ["The moments are spins alone, and a site's is that within a sphere whose radius is about 0.4 of its atom's shortest bond.", "In our tests on five chlorides and bromides, the gap in r²SCAN with a U was up to 1.5 eV too narrow."], "caution": "Some of these results are doubtful; see the notes after them.", "values": {"magnetic_order": "antiferromagnetic", "kind_of_order_is_decided_in_this_method": true, "net_moment_μB_per_formula_unit": 0.0, "site_moments_μB": {"Mn": [4.51, -4.51]}, "list_of_orders": [{"order": "the ground state's order (spins opposed in all of the Mn–Mn pairs at 6.41 Å, all at 7.74 Å and half at 8.01 Å)", "energy_meV_per_magnetic_atom": -0.5}, {"order": "spins opposed in all of the Mn–Mn pairs at 6.41 Å, none at 7.74 Å and all at 8.01 Å", "energy_meV_per_magnetic_atom": -0.4}, {"order": "spins opposed in all of the Mn–Mn pairs at 6.41 Å, none at 7.74 Å and none at 8.01 Å", "energy_meV_per_magnetic_atom": -0.3}, {"order": "spins opposed in none of the Mn–Mn pairs at 6.41 Å, all at 7.74 Å and half at 8.01 Å", "energy_meV_per_magnetic_atom": -0.2}, {"order": "parallel spins", "energy_meV_per_magnetic_atom": 0}]}, "structure": {"cell": {"a": 14.033, "b": 7.738, "c": 6.411, "beta": 95.09}, "sites": [["Mn", "2a", 0, 0, 0], ["In", "4i", 0.1714, 0, 0.6121], ["Br", "4i", 0.3445, 0, 0.7145], ["Br", "8j", 0.0778, 0.2443, 0.7658], ["Cl", "4i", 0.1585, 0, 0.2339]], "relaxed_in": "r²SCAN+U+rVV10 (U = 1.7 eV on Mn)", "starting_structure": "a calculated one from the Open Quantum Materials Database"}, "ground_state": {"method": "r²SCAN+U+rVV10", "program": "dft", "energy_above_hull_meV_per_atom": 92}, "notes_on_the_results": {"notes": ["By their coarse meshes of k-points, the list's energies can be several meV off.", "The lowest orders that were compared lie within 1 meV per magnetic atom of each other, so in this method the crystal would order only below about 10 K, if at all, unless other pairs of spins couple more strongly.", "The crystal's relaxation moved far from the starting structure.", "Spins are opposed in all of the Mn–Mn pairs at 6.41 Å and in all at 7.74 Å. The spins form alternating (1 1 −1) layers, 4.7 Å apart. With its spins parallel, the net moment is 5.00 μB per formula unit, which counts the spin outside the spheres too.", "This is the lowest state found from ten collinear starts. The list's distances and energies, per Mn, are from rougher runs with fewer k-points, on the structure relaxed from parallel spins. With the full k-points, and relaxed only where that promised a gain, this state lies 0.5 meV per Mn below parallel spins. Relaxing this order promised next to no gain, so its structure is the one to which the parallel start relaxed. The list leaves out further states, from −0.1 up."]}}